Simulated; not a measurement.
{"formula": "Sr4Cu2O7", "space_group": "P2_1/c", "property": "lattice thermal conductivity", "of": {"temperature_K": 600}, "method": {"name": "the phonons' Boltzmann equation with three-phonon, four-phonon and isotope scattering, and wave-like tunnelling between branches, on forces from r²SCAN", "program": "The DFT code, phono3py 4.13 and FourPhonon 1.3, with our own scripts for the force constants", "known_error": "In our test of r²SCAN near 300 K on 7 crystals with such strongly damped phonons, it was typically a factor of 1.4 from the measured value, and mostly too low."}, "notes": ["The crystal is taken as perfectly ordered, and any mixing of its elements on one kind of site, as in a solid solution, would usually lower the conductivity, and greatly if their masses differ widely.", "The conductivity is a mean over directions, for the perfect lattice as it is at 0 K, whether or not that survives to this temperature.", "The force constants were fitted to the forces in 70 randomly displaced supercells, with Born charges found by perturbation theory with r²SCAN.", "The strongest bonds set the cubic forces' share, which says little of a loosely held atom.", "The carriers' medians are weighted by the heat that each mode carries, and that of the free path needn't be the product of the other two. These medians follow whichever modes still carry the heat, so more scattering can raise them.", "Branches are counted from the lowest at each wavevector.", "The phonons' mesh has 245 wavevectors, and a listed mode's share of the heat is that of all its equivalent wavevectors together. The modes nearest Γ also stand for the longer waves that the mesh misses, so their shares, and those of the lowest frequencies, depend on the mesh.", "Tunnelling between branches is in the conductivity, and is left out of the shares of the heat and of the medians.", "An element's sites are numbered in the order in which the structure lists them.", "Wavevectors q are in the reciprocal axes of the conventional cell.", "The remaining notes are on the crystal's structure and ground state.", "In our tests on oxides and fluorides of Cu or Ag that is beyond divalent, the gap in r²SCAN was typically 45 to 65% narrower than HSE06's, which may itself be too wide."], "caution": "Some of these results are doubtful; see the notes after them.", "structure": {"cell": {"a": 6.711, "b": 5.449, "c": 10.74, "beta": 113.7}, "sites": [["Sr", "4e", 0.2876, 0.2247, 0.2051], ["Sr", "4e", 0.2876, 0.7339, 0.4397], ["Cu", "4e", 0.0006, 0.2437, 0.3831], ["O", "2a", 0, 0, 0], ["O", "4e", 0.0007, 0.5066, 0.7749], ["O", "4e", 0.3081, 0.7277, 0.1892], ["O", "4e", 0.3092, 0.2361, 0.4646]], "relaxed_in": "r²SCAN", "starting_structure": "a calculated one from the Materials Project"}, "values": {"conductivity_W_per_m_K": 2.1, "conductivity_by_axis_W_per_m_K": {"a": 2.4, "b": 1.9, "c": 2.0}, "isotopically_pure_conductivity_W_per_m_K": 2.1, "conductivity_in_100_nm_grains_W_per_m_K": 1.8, "conductivity_by_axis_within_one_100_nm_grain_W_per_m_K": {"a": 2.0, "b": 1.6, "c": 1.7}, "frequency_below_which_heat_is_carried_in_100_nm_grains_cm-1": {"50%": 67, "90%": 199}, "percent_of_heat_by_the_lowest_three_branches_in_100_nm_grains": 66, "lattice_thermal_diffusivity_mm2_per_s": 0.74, "isochoric_heat_capacity_MJ_per_m3_K": 2.85, "heat_carriers": {"median_free_path_nm": 15, "median_speed_km_per_s": 3.2, "median_lifetime_ps": 4.1, "percent_of_heat_capacity_that_carries_half_the_heat": 0.51}, "frequency_below_which_heat_is_carried_cm-1": {"50%": 62, "90%": 162}, "percent_of_heat_by_frequency_cm-1": {"0 to 50": 37, "50 to 100": 44, "100 to 150": 8, "150 to 200": 3, "200 to 250": 1, "250 to 300": 1, "300 to 350": 0, "350 to 400": 0, "400 to 450": 0, "450 to 500": 1, "over 500": 5}, "percent_of_heat_by_branch": {"1": 22, "2": 25, "3": 24, "4": 5, "5": 5, "6": 1, "7 to 78": 18}, "modes_that_carry_the_most_heat": [{"branch": 3, "at": "q = (1/7, 0, −1/5)", "equivalent_wavevectors": 2, "frequency_cm-1": 47, "speed_km_per_s": 5.8, "lifetime_ps": 10, "percent_of_heat": 3.4}, {"branch": 3, "at": "q = (1/7, 0, 0)", "equivalent_wavevectors": 2, "frequency_cm-1": 50, "speed_km_per_s": 6.3, "lifetime_ps": 7.4, "percent_of_heat": 2.9}, {"branch": 2, "at": "q = (1/7, 0, 0)", "equivalent_wavevectors": 2, "frequency_cm-1": 26, "speed_km_per_s": 3.2, "lifetime_ps": 28, "percent_of_heat": 2.9}, {"branch": 3, "at": "q = (0, 0, 1/5)", "equivalent_wavevectors": 2, "frequency_cm-1": 38, "speed_km_per_s": 5.6, "lifetime_ps": 10, "percent_of_heat": 2.8}, {"branch": 3, "at": "q = (1/7, 1/7, 0)", "equivalent_wavevectors": 4, "frequency_cm-1": 67, "speed_km_per_s": 5.5, "lifetime_ps": 4.8, "percent_of_heat": 2.8}, {"branch": 1, "at": "q = (1/7, 0, 0)", "equivalent_wavevectors": 2, "frequency_cm-1": 24, "speed_km_per_s": 3.1, "lifetime_ps": 28, "percent_of_heat": 2.7}, {"branch": 3, "at": "q = (0, 1/7, 1/5)", "equivalent_wavevectors": 4, "frequency_cm-1": 63, "speed_km_per_s": 5.4, "lifetime_ps": 4.3, "percent_of_heat": 2.4}, {"branch": 3, "at": "q = (1/7, 1/7, −1/5)", "equivalent_wavevectors": 4, "frequency_cm-1": 68, "speed_km_per_s": 5.5, "lifetime_ps": 4.2, "percent_of_heat": 2.3}], "heat_capacity_weighted_anharmonic_linewidth_percent_of_frequency": 6.5, "cubic_forces_at_classical_thermal_displacements_percent_of_harmonic": 23, "four_phonon_percent_of_heat_carrying_phonons_scattering": 12, "tunnelling_percent_of_conductivity": 23}, "ground_state": {"method": "r²SCAN", "program": "dft", "energy_above_hull_meV_per_atom": 0, "magnetic_order": "none"}, "notes_on_the_results": {"notes": ["The conductivity would be 13% higher without four-phonon scattering, and unchanged in the relaxation-time approximation.", "Our own correction for the longest sound waves, which phono3py's mesh samples poorly, gives 13% of the conductivity.", "The grains' walls are taken to scatter every phonon. The conductivity in grains includes 0.49 W/(m K) of tunnelling, which was calculated again with the walls' scattering added to the modes' widths. The values by axis within one grain include tunnelling.", "Tunnelling isn't calculated again for the mean values without four-phonon scattering and with one isotope of each element, but is held at 0.49 W/(m K).", "By the fitted force constants, the lowest optical mode at Γ is 94 cm⁻¹, moving the atoms mostly along b, with 83% of its kinetic energy on Sr (68% on Sr1 and 14% on Sr2) and 12% on Cu; and the lowest mode of the waves that double the cell, at q = (0, 0, 1/2), is 54 cm⁻¹, moving the atoms mostly along a, with 62% of its kinetic energy on Sr (31% on Sr1 and 31% on Sr2), 19% on Cu and 18% on O. A mode can be low because its atoms are heavy, so these shares needn't show which atom is held most loosely.", "At 600 K its phonons are strongly damped. Heat then also shifts their frequencies, which is left out, and can change the value by a third or more.", "A separate calculation of its harmonic spectrum, by frozen waves, found no imaginary mode at its own wavevectors."]}, "run_times": {"this_property": ["Drawing of randomly displaced supercells: 3 s on 4 vCPUs (AMD EPYC).", "r²SCAN single point, 74 runs: from 17 s (78 atoms, 6 k-points) to 1.8 min (130 atoms, 12 k-points) on 16 vCPUs, summing to 48 min.", "r²SCAN DFPT permittivity and Born charges with their ground state (26 atoms, 72 k-points, further k-points of its own for the field's response): 43 s on 16 vCPUs (AMD EPYC).", "phono3py and FourPhonon, phonon Boltzmann transport with three-phonon scattering and randomly sampled four-phonon processes, after a fit of force constants to given forces (26 atoms, 245 three-phonon q-points): 12 min on 16 vCPUs (AMD EPYC).", "Together these used 16 vCPU-hours."]}}